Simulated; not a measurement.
{"formula": "Ba2Pd5P", "space_group": "I4mm", "property": "Bader charges", "method": {"name": "r²SCAN, with Bader's analysis of the density", "program": "our DFT code", "known_error": "In our tests on over 100 crystals, our DFT code's and VASP's mean charges of an element differed by 0.01 e in the median, and by about 0.3 e at most, in perchlorates, where our DFT code's match a calculation with all the electrons."}, "notes": ["Sites are numbered by element in the order of the structure's list, and are given only where an element's atoms differ by 0.05 e or more.", "A Bader charge is not an oxidation state: in a salt it's usually smaller, and in an alloy it also counts how the atoms share the space.", "Our own script averages the atoms' charges, and gives any maximum of the density on a bond between two like atoms of a non-metal or metalloid to those atoms.", "Electrons between the atoms, as in an electride, count as an atom's unless the density has a maximum there."], "values": {"mean_charges_e": {"Ba": 1.27, "Pd": -0.45, "P": -0.28}, "charges_of_unlike_sites_e": {"Pd1": -0.55, "Pd2": -0.43}, "mean_basin_volumes_Å3": {"Ba": 25.8, "Pd": 22.3, "P": 16.6}}, "structure": {"cell": {"a": 5.919, "c": 10.273}, "sites": [["Ba", "4b", 0, 0.5, 0], ["Pd", "2a", 0, 0, 0.0629], ["Pd", "8c", 0.2368, 0.2368, 0.2515], ["P", "2a", 0, 0, 0.8278]], "relaxed_in": "r²SCAN", "starting_structure": "a calculated one from the Open Quantum Materials Database"}, "ground_state": {"method": "r²SCAN", "program": "our DFT code", "energy_above_hull_meV_per_atom": 59, "magnetic_order": "none"}, "run_times": {"this_property": ["Our DFT code, r²SCAN single point with Bader charges (8 atoms, 600 k-points): 33 s on 4 vCPUs (AMD EPYC)."]}}